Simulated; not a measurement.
{"compound": "Mo2Cl10", "formula": "Cl10Mo2", "g_per_mol": 546.4, "ligands_with_charges_guessed_from_their_bond_lengths": {"Cl": "[Cl-], bound 8 by 1 Cl, 2 by 1 Cl to 2 metal atoms"}, "crystal": "The start is a measured structure (at 293 K, Beck and Wolf, 1997, doi:10.1107/S0108768197008331; COD 2101944). As it's used here, it's in P2_1/c and is made of molecules, with 4 Cl10Mo2 in a primitive cell.", "method": "Plane-wave PAW DFT in VASP 6.6.1, at 520 eV, without spin–orbit coupling. rev-vdW-DF2 relaxed the crystal, with its cell and in its starting symmetry unless a mode at Γ proved clearly unstable, and the free molecule. r²SCAN-D4, r²SCAN+rVV10 and, in all but the dearest crystals, PBE0-D4 are single points on those structures. The compound is taken to stay this crystal and to evaporate whole: melting, other crystal forms, the loss of a ligand and decomposition weren't calculated, so a value doesn't show that it can be sublimed. Each molecule is in a cube that keeps it over 9 Å from its images, with a dipole correction. The crystal's k-mesh is 2×2×2 for its energies, in a primitive cell of 9.3×11.4×12.0 Å. PBE0's exact exchange is cut off at 7 Å in both phases. No other size of molecule was tried in the vapour. Every method shares rev-vdW-DF2's harmonic vibrations. The crystal has no thermal expansion or disorder, which overstates the entropy of sublimation and the pressure. The gas is ideal, with one conformer and any mirror image. Above its melting point the real pressure is the liquid's, which is lower. The vibrations come from finite differences, of 0.015 Å in the gas and 0.015 Å in the crystal, in a cell of 96 atoms at one k-point, with Phonopy and no dipole–dipole correction. Imaginary modes count as real, and none as under 8 cm⁻¹.", "known_errors": ["In a check against measurements, rev-vdW-DF2 met our marks for enthalpies and temperatures, but missed our mark for changes between like compounds. They're mostly halides, carbonyls, cyclopentadienyls and β-diketonates, with no amide or alkoxide. Some vibrations, single points and gases' shapes were redone after its first scores.", "On 69 measured crystals the enthalpy's mean error was 13% in rev-vdW-DF2, 13% in r²SCAN-D4, 19% in r²SCAN+rVV10 and 11% in PBE0-D4, with biases of +8%, +3%, +17% and +3%. Part of that is the measurements', as two of one compound differ by 13% on average, in the 39 that have several. In rev-vdW-DF2 the change between 92 like pairs was off by 14 kJ/mol (81% of its mean size), with the right sign in 40 of the 53 changes of 10 kJ/mol or more.", "On 29, the kelvins at which a measured pressure is reached were off by 8%, 12%, 8% and 12%, in that order of methods, and the pressures by a mean 1.0, 1.6, 1.0 and 1.7 powers of ten. For the 16 metal-organics, hypothetical packings included, log10 of the calculated pressure over the measured one averaged +1.2, +1.9, +0.1 and +2.4, and 9 M(acac)3's entropies of sublimation were 12 to 20% too high, which r²SCAN+rVV10's high enthalpies offset.", "Hypothetical packings were off by 24% in 25 enthalpies and 15% in 6 temperatures, in rev-vdW-DF2. The worst temperature, ZrBr4's, was off by -44%.", "A second DFT program, our DFT code, repeated 44 early crystals' static energies on the same structures. It differed by a mean 1.5% in r²SCAN+rVV10, but was always lower in rev-vdW-DF2: by 4 to 7% for compounds with carbon, and by up to 18% for halides.", "In small crystals, 680 eV (six tested) or finer grids (five) moved the static energies by 0.6% at most. Another 3 Å on the least vacuum and the mesh's least repeat (eleven) moved them by up to 0.3%, or 2% in SbI3. A larger cell for the vibrations moved six crystals' entropies by up to 1.6%, and their lowest optical modes by up to 7%, but in 39 whose first cell had forces of over 0.04 eV/Å it moved the entropy by up to 6%, and in 17 of those a low mode by 10 to 58%. ", "For a random 30 early molecules of over 35 atoms, a longer search of the gas's shapes, from another seed, gained at most 0.6 kJ/mol (0.3% of the static energy). "], "spin": {"net_unpaired_electrons": "2", "about": "The lowest that was found in r²SCAN, for the molecule in its starting shape. It's held in both phases, with the crystal's molecules parallel. The others may differ in a metal's own spin, and so needn't be a ladder of couplings. The monomer's spin was chosen separately.", "others_in_kJ_per_mol_above_it": {"0 (opposed spins)": 0, "0": 72, "4": 170, "6": 344}}, "sublimation": [{"change": "Mo2Cl10, crystal → Mo2Cl10, gas", "static_energy_kJ_per_mol": {"rev-vdW-DF2": 139.1, "r²SCAN-D4": 108.4, "r²SCAN+rVV10": 129.8, "PBE0-D4": 116.9, "range": "30.7 kJ/mol, 25% of their mean size"}, "enthalpy_at_298_K_kJ_per_mol": {"rev-vdW-DF2": 134.5, "r²SCAN-D4": 103.8, "r²SCAN+rVV10": 125.1, "PBE0-D4": 112.3, "range": "30.7 kJ/mol, 26% of their mean size"}, "entropy_at_298_K_and_1_bar_J_per_mol_K": 199, "zero_point_change_kJ_per_mol": -1.3}, {"change": "1/2 Mo2Cl10, crystal → MoCl5 (the monomer), gas", "static_energy_kJ_per_mol": {"rev-vdW-DF2": 99.6, "r²SCAN-D4": 81.7, "r²SCAN+rVV10": 96.6, "PBE0-D4": 84.7, "range": "17.9 kJ/mol, 20% of their mean size"}, "enthalpy_at_298_K_kJ_per_mol": {"rev-vdW-DF2": 94.9, "r²SCAN-D4": 77.0, "r²SCAN+rVV10": 91.9, "PBE0-D4": 80.0, "range": "17.9 kJ/mol, 21% of their mean size"}, "entropy_at_298_K_and_1_bar_J_per_mol_K": 189, "zero_point_change_kJ_per_mol": -2.2}], "vapour_pressure_over_the_crystal": {"°C": [25, 75, 125, 175], "log10_Pa": {"r²SCAN-D4": [1.4, 3.3, 4.8, 5.9], "r²SCAN+rVV10": [-1.2, 1.1, 2.8, 4.1], "PBE0-D4": [0.9, 2.9, 4.4, 5.5]}, "K_at_which_it_is_133_Pa_(1_Torr)": {"rev-vdW-DF2": 389, "r²SCAN-D4": 315, "r²SCAN+rVV10": 376, "PBE0-D4": 327, "range": "74 K, 21% of their mean size"}, "share_of_the_molecules_there": {"Mo2Cl10": {"rev-vdW-DF2": 1.5e-05, "r²SCAN-D4": 0.00012, "r²SCAN+rVV10": 7.6e-05, "PBE0-D4": 2.2e-05}, "MoCl5 (the monomer)": {"rev-vdW-DF2": 1.0, "r²SCAN-D4": 1.0, "r²SCAN+rVV10": 1.0, "PBE0-D4": 1.0}}}, "parts_of_the_first_static_energy_kJ_per_mol": {"parting_the_rigid_molecules_in_rev-vdW-DF2": 142.2, "their_relaxing_in_the_gas_in_rev-vdW-DF2": -3.1, "the_D4_term_of_r²SCAN-D4": 73.2, "the_D4_term_of_PBE0-D4": 147.3}, "in_rev-vdW-DF2": {"mean_bonds_Å": {"measured": {"Mo–Cl": 2.368}, "relaxed_crystal": {"Mo–Cl": 2.353}, "gas": {"Mo–Cl": 2.356}}, "crystal": {"density_g_per_cm3": 3.03, "short_contacts_between_molecules_Å": {"Cl···Cl": 3.48, "Mo···Cl": 4.21}, "lowest_optical_modes_at_Γ_cm-1": "24 29 31 32 35 37 39 39 41 44 45 48", "space_group": "P2_1/c", "hall_symbol": "-P 2ybc", "cell_Å_and_degrees": [9.278, 11.401, 11.983, 90.0, 109.076, 90.0], "fractional_sites": "Mo 0.3758 0.1248 0.6818; Mo 0.8159 0.1230 0.7942; Cl 0.4004 0.2420 0.5347; Cl 0.3999 0.0083 0.8419; Cl 0.2071 0.0032 0.5562; Cl 0.2078 0.2459 0.7231; Cl 0.7915 0.2412 0.6350; Cl 0.7860 0.0062 0.9397; Cl 0.9855 0.0015 0.7545; Cl 0.9868 0.2423 0.9209; Cl 0.5951 0.0095 0.6576; Cl 0.5960 0.2392 0.8165"}, "gas": {"Mo2Cl10": {"search": "The learned potential OrbMol-v2 relaxed 8 shaken starts, with any groups turned, and no other isomer tried. DFT relaxed the shape that it has in the crystal's start, and the potential's lowest. They ended within 0.3 kJ/mol.", "ligand_atoms_at_bonding_distance": "Mo has 6 Cl (×2)", "dipole_D": 0.0, "symmetry_within_0.3_Å": {"symmetry_number": 4}, "lowest_modes_cm-1": "39 48 55 65 77 93 107 113 121 127 136 136", "structure_Å": "Mo 0.968 1.568 -0.492; Mo -0.968 -1.568 0.492; Cl 2.460 0.075 -1.328; Cl -0.783 2.643 0.475; Cl 0.946 2.853 -2.360; Cl 2.539 2.795 0.586; Cl 0.783 -2.643 -0.475; Cl -2.460 -0.075 1.328; Cl -2.539 -2.795 -0.586; Cl -0.946 -2.853 2.360; Cl -0.791 0.029 -1.462; Cl 0.791 -0.029 1.462"}, "MoCl5 (the monomer)": {"search": "The learned potential OrbMol-v2 relaxed 32 shaken starts, with its groups turned and its ligands swung about the metal. DFT relaxed the shape that it has in the crystal's start, and the potential's lowest. They ended within 0.3 kJ/mol.", "net_unpaired_electrons": 1, "ligand_atoms_at_bonding_distance": "Mo has 5 Cl", "dipole_D_in_r²SCAN": 0.65, "symmetry_within_0.3_Å": {"symmetry_number": 6}, "lowest_modes_cm-1": "50 57 120 139 169 171 176 312 375 381 402 429", "structure_Å": "Mo -0.026 -0.014 -0.013; Cl 0.897 1.819 -0.916; Cl 0.945 -0.840 1.832; Cl -1.828 -0.972 -0.908; Cl 1.387 -1.315 -1.297; Cl -1.331 1.345 1.325"}}}, "doubts": ["Some of these results are doubtful; see the notes after them."], "notes_on_the_results": {"doubts": ["One k-point may be too few for the crystal's vibrations (its gap is 0.0 eV, and their cell has forces of up to 0.06 eV/Å), so the entropy and its lowest modes are less sure.", "The crystal has partly filled levels in rev-vdW-DF2, so its electronic state is unsure."]}, "run_times": ["r²SCAN single point on a molecule, to choose its spin, in VASP, 7 runs (6 to 12 atoms): 97 to 464 s each on 16 vCPUs (AMD EPYC, Intel Xeon).", "rev-vdW-DF2 relaxation of a crystal and its cell in VASP (48 atoms): 2,423 s on 16 vCPUs (AMD EPYC).", "rev-vdW-DF2 force constants of a crystal by finite differences in VASP, 3 runs (96 atoms): 12,438 to 23,635 s each on 16 vCPUs (AMD EPYC, Intel Xeon).", "phonons and free energies from the force constants, in Phonopy (48 atoms): 2 s on 4 vCPUs (Intel Xeon).", "single points on a crystal, up to r²SCAN+rVV10, in VASP (48 atoms): 1,255 s on 16 vCPUs (AMD EPYC).", "single points on a crystal, up to PBE0, in VASP (48 atoms): 11,812 s on 32 vCPUs (AMD EPYC).", "rev-vdW-DF2 single point on a molecule in its crystal's shape, in VASP (12 atoms): 209 s on 16 vCPUs (AMD EPYC).", "a search of a molecule's shapes, with the learned potential OrbMol-v2, 2 runs (6 to 12 atoms): 21 to 22 s each on 8 vCPUs (AMD EPYC, Intel Xeon).", "rev-vdW-DF2 relaxation of a molecule in VASP, 4 runs (6 to 12 atoms): 816 to 1,002 s each on 16 vCPUs (AMD EPYC).", "rev-vdW-DF2 force constants of a molecule by finite differences in VASP, 2 runs (6 to 12 atoms): 1,419 to 1,492 s each on 16 vCPUs (AMD EPYC).", "single points on a molecule, up to r²SCAN+rVV10, in VASP, 2 runs (6 to 12 atoms): 503 to 1,037 s each on 16 vCPUs (AMD EPYC, Intel Xeon).", "single points on a molecule, up to PBE0, in VASP, 2 runs (6 to 12 atoms): 370 to 1,393 s each on 16 vCPUs (AMD EPYC, Intel Xeon)."]}